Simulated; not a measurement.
{"formula": "HfFe4Sn", "space_group": "F-43m", "property": "Bader charges", "method": {"name": "r²SCAN, with Bader's analysis of the density", "program": "our DFT code", "known_error": "In our tests on over 100 crystals, our DFT code's and VASP's mean charges of an element differed by 0.01 e in the median, and by about 0.3 e at most, in perchlorates, where our DFT code's match a calculation with all the electrons."}, "notes": ["A Bader charge is not an oxidation state: in a salt it's usually smaller, and in an alloy it also counts how the atoms share the space.", "Our own script averages the atoms' charges, and gives any maximum of the density on a bond between two like atoms of a non-metal or metalloid to those atoms.", "Electrons between the atoms, as in an electride, count as an atom's unless the density has a maximum there.", "The values leave out spin–orbit coupling.", "The remaining notes are on the crystal's structure and ground state.", "r²SCAN puts the magnetic metals Cr, Fe and Co too low in energy beside many of their compounds, so one that has been made can seem unstable, most of all where that element is among its competing phases. r²SCAN puts grey tin, the reference for Sn, about 0.1 eV per atom too far below white tin, the metal (against the real difference in Mehl et al., arXiv:2010.07168). So a metal's formation energy can be about 0.1 eV too high for each Sn atom, as our fit to measured intermetallics also finds, with a wide scatter. That changes its energy above the hull only where elemental Sn is a competing phase.", "r²SCAN can give a metal moments that are too large, or that the real one lacks, and can choose the wrong order."], "values": {"mean_charges_e": {"Hf": 1.42, "Fe": -0.29, "Sn": -0.26}, "mean_basin_volumes_Å3": {"Hf": 14.2, "Fe": 13.4, "Sn": 20.2}}, "structure": {"cell": {"a": 7.066}, "sites": [["Hf", "4a", 0, 0, 0], ["Fe", "16e", 0.6266, 0.6266, 0.6266], ["Sn", "4c", 0.25, 0.25, 0.25]], "relaxed_in": "r²SCAN", "starting_structure": "a calculated one from the Open Quantum Materials Database"}, "ground_state": {"method": "r²SCAN", "program": "our DFT code", "energy_above_hull_meV_per_atom": 14, "magnetic_order": "ferrimagnetic"}, "run_times": {"this_property": ["Our DFT code, r²SCAN single point with Bader charges (6 atoms, 1,024 k-points, spin-polarised): 49 s on 4 vCPUs (AMD EPYC)."]}}